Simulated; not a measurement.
{"formula": "RaFe2AmO5", "space_group": "P4/nmm", "property": "magnetic ground state among collinear orders", "method": {"name": "r²SCAN+U (U = 2.5 eV on Fe)", "program": "dft", "known_error": "On oxides and halides with a U in our tests, it told rightly whether a magnet has a net moment or is an antiferromagnet in 158 of 184, missed measured ordered moments by 0.3 μB on average, and gave an order to 10 of 11 that really have none."}, "notes": ["The moments are spins alone, and a site's is that within a sphere whose radius is about 0.4 of its atom's shortest bond.", "A label such as Fe2 counts that element's sites, in the structure's order.", "The values with spin–orbit coupling rest on a further run, with no atom moved and the spins started along c. All the others leave it out.", "Nearly all the compounds of Am and Ra from which the hull is built are copies of like elements' compounds, so a missing competing phase is likelier than usual.", "A partly filled 5f shell has several states in r²SCAN, and a calculation can end in one that is up to 0.1 eV per atom above the lowest, with another gap and another ranking of the magnetic orders. An order of the 5f electrons can distort a crystal far more here than it really does: in our tests it strained a cubic one by 3.5%. In our tests against measurement, r²SCAN bound trivalent americium too weakly, by about 0.8 eV for each Am atom, and tetravalent by 0.4. So it can make americium divalent where it really isn't.", "The moments on americium are the spins alone, without the orbital moment. In trivalent americium, the usual kind, the orbital moment cancels the spin, so americium may really have no moment.", "The fillings of the 5f orbitals in these states weren't compared, so some of the difference between them may not be a coupling of the spins.", "r²SCAN puts the filled 5f levels of americium too high and the empty ones too low, so the real gap may be much wider than r²SCAN's, as it was by 1.5 to 2 eV in our tests of three dioxides.", "The ground state's two gaps alone don't show whether spin–orbit coupling has inverted the bands.", "With spin–orbit coupling a gap in r²SCAN+U is usually too narrow, unless the bands are inverted, so it needn't be nearer the real one than the gap without."], "caution": "Some of these results are doubtful; see the notes after them.", "values": {"magnetic_order": "ferrimagnetic", "kind_of_order_is_decided_in_this_method": true, "net_moment_μB_per_formula_unit": 1.0, "magnetisation_T": 0.093, "site_moments_μB": {"Fe2": -3.35, "Fe1": 3.73, "Am": [5.55, -5.51], "O1": 0.21, "O2": 0.05}, "with_spin_orbit": {"sizes_of_spin_moments_μB": {"Fe": {"from": 3.35, "to": 3.72}, "Am": 5.35, "O": {"from": 0.05, "to": 0.2}}, "net_spin_moment_μB_per_formula_unit": 1.0}, "without_it_on_the_same_k_points": {"sizes_of_spin_moments_μB": {"Fe": {"from": 3.35, "to": 3.73}, "Am": 5.53, "O": {"from": 0.05, "to": 0.21}}, "net_spin_moment_μB_per_formula_unit": 1.0}, "list_of_orders_from_another_structure_or_filling": [{"order": "spins opposed in half of the Am–Fe pairs at 3.36 Å, none of the Fe–Fe pairs at 3.62 Å, all at 4.01 Å and none at 4.07 Å", "energy_meV_per_magnetic_atom": -102}, {"order": "spins opposed in half of the Am–Fe pairs at 3.36 Å, all of the Fe–Fe pairs at 3.62 Å, all at 4.01 Å and none at 4.07 Å", "energy_meV_per_magnetic_atom": -90}, {"order": "spins opposed in half of the Am–Fe pairs at 3.36 Å, none of the Fe–Fe pairs at 3.62 Å, all at 4.01 Å and all at 4.07 Å", "energy_meV_per_magnetic_atom": -89}, {"order": "Am opposed to Fe (spins opposed in all of the Am–Fe pairs at 3.36 Å, none of the Fe–Fe pairs at 3.62 Å, none at 4.01 Å and none at 4.07 Å)", "energy_meV_per_magnetic_atom": -61}, {"order": "the ground state's order (spins opposed in half of the Am–Fe pairs at 3.36 Å, all of the Fe–Fe pairs at 3.62 Å, all at 4.01 Å and all at 4.07 Å)", "energy_meV_per_magnetic_atom": -24}, {"order": "parallel spins", "energy_meV_per_magnetic_atom": 0}]}, "structure": {"origin_choice": 2, "cell": {"a": 5.62, "c": 7.91}, "sites": [["Ra", "2a", 0.75, 0.25, 0], ["Fe", "2c", 0.25, 0.25, 0.2594], ["Fe", "2c", 0.25, 0.25, 0.7137], ["Am", "2b", 0.75, 0.25, 0.5], ["O", "2c", 0.25, 0.25, 0.0228], ["O", "8j", 0.0026, 0.0026, 0.3133]], "relaxed_in": "r²SCAN+U (U = 2.5 eV on Fe)", "starting_structure": "a guess, made by putting other elements into another crystal's structure, with its cell estimated from like compounds, by learned potentials and a fit to DFT's volumes"}, "ground_state": {"method": "r²SCAN+U", "program": "dft", "energy_above_hull_meV_per_atom": 12}, "notes_on_the_results": {"notes": ["By their coarse meshes of k-points, the list's energies can be several meV off.", "The runs in the list of orders had another structure, spin state or filling of the orbitals than the ground state, so their energies don't measure the coupling of its spins.", "The crystal's relaxation began in space group P4/mmm with 9 atoms in the primitive cell, and didn't keep that symmetry.", "The crystal lies 12 meV per atom above another structure of this formula, one built by analogy with a form of BaNdFe₂O₅, in space group Pmma.", "The lowest calculated mixture of competing phases rests on the fitted energy of Fe, with which that metal's compounds are usually off by 0.1 eV for each of its atoms, and seldom by over 0.3. Alloys and other metal-rich compounds of Fe are left out in r²SCAN+U, and one of them might lower the mixture.", "Spins are opposed in half of the Am–Fe2 pairs at 3.28 Å and in half of the Am–Fe1 pairs at 3.39 Å. The pairs that O bridges at over 140° are Fe–O–Fe at 3.98 Å (162°) and 4.32 Å (180°), all opposed.", "This is the lowest state found from 14 collinear starts. The list's distances and energies, per Fe or Am atom, are from rougher runs with fewer k-points, on the structure to which parallel spins first relaxed. With the two compared states relaxed and with the full k-points, this state lies 92 meV per Fe or Am atom below parallel spins. The order that is lowest in the list ends 11.9 meV per Fe or Am atom above this one. The list leaves out further states, from −72 up. In the list, the states at −102, −61, −24 and 0 are metals.", "This order ends lower than in the list, after a relaxation that strains the crystal by up to 2.9% and shifts atoms by up to 0.18 Å.", "Parallel spins gain 26 meV per Fe or Am atom by a distortion that changes the crystal's symmetry, to which an opposed order led, and the comparison allows for that. Much of that gain may come from another filling of the f orbitals, and not from the atoms' moves.", "The electrons with a U may settle in several states, and this is the lowest that a search found in this cell. The orbitals with a U have less symmetry than the starting structure, and the atoms were free to follow."]}}